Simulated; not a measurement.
{"formula": "Na3MnSc3Se8", "space_group": "R-3m", "property": "electric field gradients and quadrupole couplings", "method": {"name": "r²SCAN", "program": "dft", "known_error": "In our tests on 74 crystals, none a known magnet or with a U, 83 quadrupole couplings lay typically 10% from the measured ones, but small ones can be far off, and in four salts with nearly degenerate d orbitals Fe's Mössbauer splittings were mostly 1.6 to 3 times too large."}, "notes": ["The gradients are for atoms at rest. Vzz is the tensor's principal value of largest size. A coupling is the size of eQVzz/h, for the isotope's tabulated quadrupole moment Q (Stone, IAEA, INDC(NDS)-0833, 2021). A site's number counts its element's sites in the structure's order.", "The gradients are those of the magnetic state, whose order, uneven filling of the orbitals or slight distortion can give a site a gradient or an asymmetry that the structure's symmetry forbids. Where it makes a site's atoms differ, the largest is given. An NQR line leaves out the hyperfine field of that order, which would split it.", "The remaining notes are on the crystal's structure and ground state.", "r²SCAN can choose the wrong magnetic order, or give one to a crystal that really has none."], "caution": "The crystal's structure or ground state is in some doubt; see the notes after the results.", "values": {"sites": {"Na": {"Vzz_1e21_V_per_m2": -0.38, "asymmetry": 0.33, "Vzz_axis": "at 53° to its shortest bond (to Se)", "isotope": "23Na", "quadrupole_coupling_size_MHz": 0.95, "highest_NQR_line_MHz": 0.483}, "Mn": {"Vzz_1e21_V_per_m2": -0.57, "asymmetry": 0.02, "isotope": "55Mn", "quadrupole_coupling_size_MHz": 4.55, "highest_NQR_line_MHz": 1.37}, "Sc": {"Vzz_1e21_V_per_m2": 0.79, "asymmetry": 0.07, "isotope": "45Sc", "quadrupole_coupling_size_MHz": 4.22, "highest_NQR_line_MHz": 0.905}, "Se1": {"Vzz_1e21_V_per_m2": 1.26, "asymmetry": 0.0}, "Se2": {"Vzz_1e21_V_per_m2": 20.9, "asymmetry": 0.03}}}, "structure": {"cell": {"a": 7.698, "c": 20.907}, "sites": [["Na", "9d", 0.5, 0, 0.5], ["Mn", "3a", 0, 0, 0], ["Sc", "9e", 0.5, 0, 0], ["Se", "6c", 0, 0, 0.2601], ["Se", "18h", 0.1579, 0.8421, 0.0698]], "relaxed_in": "r²SCAN", "starting_structure": "a calculated one from the Alexandria database"}, "ground_state": {"method": "r²SCAN", "program": "dft", "energy_above_hull_meV_per_atom": 38, "magnetic_order": "antiferromagnetic"}, "notes_on_the_results": {"notes": ["The remaining notes are on the crystal's structure and ground state.", "Calculated moments can open a gap as narrow as this crystal's in one that is really a metal, as r²SCAN's do in TaSe₂, though a real gap may also be wider."]}, "run_times": {"this_property": ["r²SCAN single point with electric field gradients (30 atoms, 160 k-points, spin-polarised): 96 s on 16 vCPUs (Intel Xeon)."]}}